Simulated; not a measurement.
{"formula": "ZnGa2Se2S2", "space_group": "C2", "property": "Seebeck coefficient against doping and temperature", "of": {"carriers": "electrons"}, "method": {"name": "Boltzmann equation at a constant relaxation time, on r²SCAN's bands with spin–orbit coupling", "program": "The DFT code and BoltzTraP2 26.3.1", "known_error": "In our only tests with gaps over 1 eV in r²SCAN, on three oxides and TiCoSb, whose gaps reach 2.2 eV, it fell short of all 14 measured coefficients, typically by a third."}, "notes": ["BoltzTraP2 interpolated the bands from 389 k-points that symmetry leaves distinct, and misses further points near the edges by about 1 meV.", "Each mass is that of one parabolic band with as many electrons and the same conductivity or Seebeck coefficient.", "The values without an axis are for grains of all orientations side by side. In so low a symmetry the axes are the conductivity's principal ones, which are found anew at each doping and temperature.", "While one sign of carrier conducts, the coefficient depends on how the relaxation time changes with energy, and not on its length. The second set of values has scattering in proportion to the density of states, which in doped crystals missed measurements by more, nearly always falling short, and sometimes had the wrong sign.", "Doping only moves the Fermi level in the static crystal's bands, which is crude at 10²¹ per cm³. Phonon drag and polarons are left out, and whether the crystal can be so doped or so heated isn't calculated.", "The remaining notes are on the crystal's structure and ground state.", "The gap in r²SCAN is typically 20 to 30% too narrow, by our tests."], "caution": "Some of these results are doubtful; see the notes after them.", "values": {"net_doping_per_cm3": [1e+18, 1e+19, 1e+20, 1e+21], "seebeck_coefficient_microvolt_per_K": {"300 K": [-295, -122, -36, null], "600 K": [-387, -200, -78, null], "900 K": [-452, -262, -123, null]}, "seebeck_coefficient_with_scattering_by_density_of_states_microvolt_per_K": {"300 K": [-243, -82, -2, null], "600 K": [-330, -145, -13, null], "900 K": [-381, -190, -33, null]}, "seebeck_coefficient_by_axis_microvolt_per_K": {"best conducting": {"300 K": [-295, -123, -37, null], "600 K": [-389, -202, -82, null], "900 K": [-456, -265, -130, null]}, "second": {"300 K": [-295, -122, -34, null], "600 K": [-387, -199, -74, null], "900 K": [-450, -259, -119, null]}, "third": {"300 K": [-294, -122, -36, null], "600 K": [-387, -199, -77, null], "900 K": [-450, -260, -120, null]}}, "conductivity_over_relaxation_time_1e18_per_ohm_m_s": {"300 K": [0.13, 1.2, 9.3, null], "600 K": [0.12, 1.1, 9.1, null], "900 K": [0.11, 1.0, 8.6, null]}, "conductivity_over_relaxation_time_by_axis_1e18_per_ohm_m_s": {"best conducting": {"300 K": [0.14, 1.3, 10, null], "600 K": [0.13, 1.2, 10, null], "900 K": [0.12, 1.2, 9.8, null]}, "second": {"300 K": [0.13, 1.3, 9.5, null], "600 K": [0.12, 1.2, 9.2, null], "900 K": [0.11, 1.1, 8.6, null]}, "third": {"300 K": [0.11, 1.1, 8.0, null], "600 K": [0.1, 0.99, 7.8, null], "900 K": [0.092, 0.9, 7.3, null]}}, "fermi_level_above_the_conduction_band_bottom_eV": {"300 K": [-0.02, 0.07, 0.31, null], "600 K": [-0.1, 0.04, 0.29, null], "900 K": [-0.21, -0.02, 0.26, null]}, "conductivity_mass_in_electron_masses": {"300 K": [0.22, 0.23, 0.3, null], "600 K": [0.24, 0.25, 0.31, null], "900 K": [0.26, 0.27, 0.33, null]}, "seebeck_mass_in_electron_masses": {"300 K": [0.21, 0.21, 0.26, null], "600 K": [0.22, 0.22, 0.29, null], "900 K": [0.24, 0.25, 0.34, null]}, "highest_power_factor_over_relaxation_time_1e10_W_per_m_K2_s": {"300 K": 2.6, "600 K": 10, "900 K": 23}, "doping_at_that_power_factor_per_cm3": {"300 K": 3e+20, "600 K": 3e+20, "900 K": 4e+20}, "seebeck_coefficient_at_that_power_factor_microvolt_per_K": {"300 K": -34, "600 K": -66, "900 K": -94}, "with_a_coefficient_of_at_least_100_microvolt_per_K": {"highest_power_factor_over_relaxation_time_1e10_W_per_m_K2_s": {"300 K": 1.8, "600 K": 5.1, "900 K": 20}, "doping_at_that_power_factor_per_cm3": {"300 K": 8e+18, "600 K": 3e+19, "900 K": 3e+20}, "seebeck_coefficient_at_that_power_factor_microvolt_per_K": {"300 K": -137, "600 K": -124, "900 K": -100}}, "gap_of_these_bands_eV": 2.28}, "structure": {"cell": {"a": 7.623, "b": 10.638, "c": 5.431, "beta": 134.11}, "sites": [["Zn", "2a", 0, 0, 0], ["Ga", "2a", 0, 0.4975, 0], ["Ga", "2b", 0, 0.7401, 0.5], ["Se", "4c", 0.2324, 0.3619, 0.4951], ["S", "4c", 0.2434, 0.6241, -0.0026]], "relaxed_in": "r²SCAN", "starting_structure": "a calculated one from the Open Quantum Materials Database"}, "ground_state": {"method": "r²SCAN", "program": "dft", "energy_above_hull_meV_per_atom": 6, "magnetic_order": "none"}, "notes_on_the_results": {"notes": ["The bands have a gap of 2.28 eV, against a gap of 2.33 eV without spin–orbit coupling.", "Within 0.3 eV of their bottom, the conduction bands have minima at Γ (one valley).", "A null Seebeck coefficient at one doping is where the Fermi level would lie over 0.5 eV beyond the gap, which wasn't calculated.", "The highest power factor is sought among the dopings of 10¹⁷ to 10²¹ per cm³ that give the coefficient the carriers' own sign, and leave the Fermi level within 0.5 eV of the gap. At 300, 600 and 900 K it is still rising at one of those limits. At 300, 600 and 900 K its coefficient is under 100 μV/K in size, so the carriers' own conduction of heat would leave a poor thermoelectric."]}, "run_times": {"this_property": ["r²SCAN+SOC single point with band energies, 4 runs (7 atoms, 75 k-points): from 11 s (bands at 5 k-points) to 47 s (bands at 210 k-points) on 16 vCPUs, summing to 94 s.", "BoltzTraP2, band interpolation and Boltzmann transport (7 atoms, 14 bands, 389 irreducible k-points): 34 s on 4 vCPUs (AMD EPYC).", "BoltzTraP2, band interpolation and search for valleys (7 atoms, 14 bands, 389 irreducible k-points): 27 s on 4 vCPUs (AMD EPYC).", "Together these used 29 vCPU-minutes."]}}